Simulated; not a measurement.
{"formula": "KBiPdCl6", "space_group": "P312", "property": "effective masses", "method": {"name": "r²SCAN+rVV10 without spin–orbit coupling or phonons, as the bare bands' conductivity masses, averaged over each edge's carriers at 300 K", "program": "The DFT code and BoltzTraP2 26.3.1"}, "notes": ["A carrier's mass is the harmonic mean over directions.", "The distance to the next band is the least at one k-point, among the states within 0.1 eV of the edge.", "The masses are averaged over magnetic domains.", "Spin–orbit coupling on its heavy atoms can change the masses markedly.", "The moments are held in their order, which a real crystal may have lost at 300 K. Another order, even of nearly the same energy, can halve or double a heavy mass.", "The remaining notes are on the crystal's structure and ground state.", "Without a U, the gap in r²SCAN+rVV10 of a compound with moments on an open d shell can be several times too narrow.", "r²SCAN+rVV10 can choose the wrong magnetic order, or give one to a crystal that really has none."], "caution": "Some of these results are doubtful; see the notes after them.", "values": {"electron_mass_mₑ": 9.9, "electron_masses_by_direction_mₑ": {"in the ab plane": 11, "along c": 7.9}, "electron_density_of_states_mass_mₑ": 8.4, "effective_density_of_conduction_states_at_300_K_per_cm3": 6.1e+20, "distance_to_the_next_conduction_band_of_its_spin_eV": 0.0, "hole_mass_mₑ": 18, "hole_masses_by_direction_mₑ": {"in the ab plane": 16, "along c": 24}, "hole_density_of_states_mass_mₑ": 13, "effective_density_of_valence_states_at_300_K_per_cm3": 1.2e+21, "distance_to_the_next_valence_band_of_its_spin_eV": 0.0}, "structure": {"cell": {"a": 6.785, "c": 6.612}, "sites": [["K", "1a", 0, 0, 0], ["Bi", "1d", "1/3", "2/3", 0.5], ["Pd", "1f", "2/3", "1/3", 0.5], ["Cl", "6l", 0.377, 0.0215, 0.7257]], "relaxed_in": "r²SCAN+rVV10", "starting_structure": "a calculated one from the Alexandria database"}, "ground_state": {"method": "r²SCAN+rVV10", "program": "dft", "energy_above_hull_meV_per_atom": 64, "magnetic_order": "antiferromagnetic"}, "notes_on_the_results": {"notes": ["The gap of these bands, 1.50 eV, is well under HSE06's, 2.70, so their edges may be other states than the real ones, or have other shapes.", "The magnetic cell is twice as large as the crystal's primitive cell. That folds the bands, so the next band can be the same one, brought from another wavevector."], "on_the_method": {"known_error": "We have no test on magnets or on bands as narrow as its electrons' and holes', whose masses depend strongly on the functional, and whose real carriers often hop as small polarons."}}, "run_times": {"this_property": ["r²SCAN+rVV10 single point with band energies, 4 runs (18 atoms, 96 k-points, spin-polarised): from 48 s (bands at 38 k-points) to 4.3 min (bands at 320 k-points) on 16 vCPUs, summing to 11 min.", "BoltzTraP2, band interpolation and Boltzmann transport (18 atoms, 12 bands, 149 irreducible k-points): 6 s on 4 vCPUs (AMD EPYC).", "Together these used 2.8 vCPU-hours."]}}